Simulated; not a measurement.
{"formula": "BaFeN2", "space_group": "Cmce", "property": "band gap and magnetic moments under pressure", "method": {"name": "r²SCAN, from cells of slightly less and more volume with the shape and atoms relaxed, at 0 K", "program": "dft", "known_error": "In our tests of r²SCAN on nine mostly stiff crystals without moments, the gap's dE/d ln V was on average 1.0 eV from the measured one and its dE/dP 7 meV per GPa, though a soft crystal's error per GPa can be many times that, and those tests say nothing of a magnet's slopes."}, "notes": ["The remaining notes are on the crystal's structure and ground state.", "r²SCAN can choose the wrong magnetic order, or give one to a crystal that really has none."], "caution": "Some of these results are doubtful; see the notes after them.", "structure": {"cell": {"a": 5.784, "b": 11.34, "c": 7.709}, "sites": [["Ba", "8f", 0, 0.1609, 0.0619], ["Fe", "8f", 0, 0.0508, 0.6353], ["N", "8e", 0.25, 0.4002, 0.25], ["N", "8f", 0, 0.1092, 0.4111]], "relaxed_in": "r²SCAN", "starting_structure": "a calculated one, made by putting other elements into a structure from the Materials Project or the Crystallography Open Database and relaxing it with the learned potential PET-OMat"}, "values": {"gap_slope_with_pressure_meV_per_GPa": -7.2, "gap_slope_with_log_volume_eV": 0.63, "least_direct_gap_slope_with_log_volume_eV": 1.25, "log_moment_slope_with_log_volume": 0.47, "hydrostatic_bulk_modulus_GPa": 87.6}, "ground_state": {"method": "r²SCAN", "program": "dft", "energy_above_hull_meV_per_atom": 0, "band_gap_eV": 0.49, "magnetic_order": "antiferromagnetic"}, "notes_on_the_results": {"notes": ["With 2% less and more volume (steps of 0.02 in ln V), and the shape and atoms relaxed, in the same magnetic order, the pressure changes by +1.83 and −1.67 GPa, which is a bulk modulus of 87.6 GPa. Each 1% of volume changes a by 0.32%, b by 0.44% and c by 0.25%.", "The r²SCAN gap changes by −13 meV when squeezed and by +12 meV when stretched, so dE/d ln V is 0.63 eV and dE/dP is −7.2 meV per GPa.", "The least direct gap changes by −26 meV when squeezed and by +24 meV when stretched, so its dE/d ln V is 1.25 eV and its dE/dP is −14.2 meV per GPa.", "The integral of the spin density's size, which is 0.55 μB per atom, changes by −0.98% when squeezed and by +0.89% when stretched, so d ln m/d ln V is 0.47.", "A slope of under 1 eV in the volume is within the method's error, so even its sign is unsure.", "The remaining notes are on the crystal's structure and ground state.", "Learned potentials relaxed some other structures of this formula and put them higher, and DFT didn't calculate them, so one may still be lower.", "In its magnetic order, a distortion shifts atoms by up to 0.06 Å, which is averaged out in the structure that is given.", "Without a U, the gap in r²SCAN of a compound with moments on an open d shell can be several times too narrow."]}, "run_times": {"this_property": ["r²SCAN relaxation in a fixed cell, 8 runs (16 atoms, 160 k-points, spin-polarised): from 31 s (1 step) to 1.7 min (8 steps) on 16 vCPUs (AMD EPYC), summing to 9.1 min.", "r²SCAN single point with band energies, 3 runs (16 atoms, 160 k-points, bands at 53 k-points, spin-polarised): 30 to 33 s each on 16 vCPUs (AMD EPYC), summing to 95 s.", "Together these used 2.9 vCPU-hours."]}}